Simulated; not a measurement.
{"formula": "EuHfS3", "space_group": "Pnma", "property": "band gap", "method": {"name": "HSE06, without phonons or spin–orbit coupling", "program": "our DFT code", "known_error": "In our tests on three rock-salt chalcogenides of divalent europium, HSE06's gap was 1 to 1.5 eV narrower than the measured one, and we have no test on its other compounds."}, "notes": ["With divalent europium this gap depends on the code: VASP's is usually about 0.3 eV narrower than our DFT code's.", "HSE06 with spin–orbit coupling isn't set up here for magnets.", "Coordinates of k are in the reciprocal axes of the conventional cell.", "The remaining notes are on the crystal's structure and ground state.", "r²SCAN can make the volume of a compound of divalent Eu 5% too small.", "r²SCAN puts europium's filled 4f states too high, so the real gap may be much wider than r²SCAN's.", "r²SCAN can choose the wrong magnetic order, or give one to a crystal that really has none."], "structure": {"cell": {"a": 7.09, "b": 9.639, "c": 6.607}, "sites": [["Eu", "4c", 0.0901, 0.25, 0.469], ["Hf", "4a", 0, 0, 0], ["S", "4c", 0.4768, 0.25, 0.6089], ["S", "8d", 0.1933, 0.5543, 0.6859]], "relaxed_in": "r²SCAN", "starting_structure": "a calculated one from the Materials Project"}, "values": {"band_gap_eV": 1.22, "gap_type": "direct", "valence_top_at": "Γ", "conduction_bottom_at": "Γ", "least_direct_gap_eV": 1.22, "band_gap_with_spin_orbit_eV": null}, "ground_state": {"method": "r²SCAN", "program": "our DFT code", "energy_above_hull_meV_per_atom": 0, "band_gap_eV": 0.15, "band_gap_with_spin_orbit_eV": 0.0, "magnetic_order": "antiferromagnetic"}, "notes_on_the_results": {"notes": ["The valence bands are as high at the zone-boundary point k = (0, 0, 0.5), to within 0.01 eV."]}, "run_times": {"this_property": ["Our DFT code, HSE06 single point with band energies (20 atoms, 24 k-points, bands at 7 k-points, spin-polarised): 5.6 min on 16 vCPUs (Intel Xeon)."]}}